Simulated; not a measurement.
{"material": "amorphous SiO₂/largely crystalline HfO₂ with an oxide layer of 50% Tm and 50% Zr", "family": "dipole layers between amorphous silica and largely crystalline hafnia", "design": {"dopant": "Tm", "codopant": "Zr", "share": 50}, "added_cations_1e14_per_cm2": {"Tm": 3.63, "Zr": 3.63}, "method": "Learned potentials made this structure. NEP89 quenched the two films, and PET-MAD relaxed them, and then, with every mass set to 25 u, melted the middle of the stack at 5000 K, held it at 3200 K for 4.5 ps, cooled it to 1400 K in 9 ps and then to 100 K, and relaxed it. r²SCAN in our DFT code at 500 eV (PAW, Γ point, dipole correction) then relaxed it for up to 12 steps, towards 0.12 eV/Å. Atoms tagged 0 stayed where the potentials put them, and those tagged 2 moved as one body. The undoped stacks' and crystalline oxides' values were calculated beforehand in our DFT code, with the same PAW files. A threshold shift is the vacuum step of a blank, which is the same stack with a layer of HfO₂, less this stack's. The learned potential is poor for open 4f shells, so it melted Lu in place of Tm, and only the DFT relaxation tells the two apart. There Tm is trivalent, with its 4f electrons held in the core, so their levels are left out of the gap.", "check_against_measurements": "This method missed its check: for six elements, differences between mean shifts were 0.32 V off, where 0.25 was allowed and predicting no change gives 0.44. That supports a large change's direction, and not its size. The other quantities are unchecked. No measured shift was compared for Tm. No measured shift was compared for Zr.", "limits": "There is no silicon channel, gate metal or fixed charge, and the layer was put at the interface by hand. The potentials have no explicit long-range electrostatics. PET-MAD's energies favour large dipoles more than r²SCAN's do, so it probably exaggerates differences between layers. The slab's free faces can set its gap. The melt's height is fixed by an assumed volume for each oxide, which the added thickness mostly repeats.", "note": "This is one small glass. Its step scatters from glass to glass by 0.6 to 1.2 V, depending on the layer, so only the mean of many is a prediction. A state's shares are as our DFT code divides it among the atoms, and another division would give other shares.", "caution": "Some of these results are doubtful; see the notes after them.", "zero_of_the_shifts": "The blank only adds HfO₂ to HfO₂, which should shift nothing, yet its vacuum step lies 0.26 ± 0.05 V from that of the stack with no layer, for an unknown cause. So the zero of these shifts is unsure by about that much, and those from the blank were mostly more negative than the measured ones. This layer's mean shift is negative from the blank and positive from the stack with no layer, so the calculation doesn't show which way it moves a threshold.", "threshold_shift_of_all_cells_V": {"mean": -0.135, "standard_error": 0.071, "cells": 128, "mean_from_the_stack_with_no_layer": 0.13}, "r2SCAN": {"vacuum_step_hafnia_less_silica_eV": -0.983, "slab_gap_eV": 4.154, "highest_filled_state_shares": {"O": 0.95, "Si": 0.0, "Hf": 0.04, "Zr": 0.0, "Tm": 0.0}, "lowest_empty_state_shares": {"O": 0.45, "Si": 0.03, "Hf": 0.06, "Zr": 0.38, "Tm": 0.08}, "threshold_shift_V": -0.119, "largest_force_left_eV_per_angstrom": 0.116, "dopants": {"Tm": {"effective_coordination_number": 5.13, "oxygen_bond_angstrom": 2.205, "share_of_its_oxygens_on_Si": 0.38, "share_of_its_oxygens_on_Hf": 0.76}, "Zr": {"effective_coordination_number": 4.68, "oxygen_bond_angstrom": 2.056, "share_of_its_oxygens_on_Si": 0.24, "share_of_its_oxygens_on_Hf": 0.59}}, "Si_O_Si_bridges": 42, "oxygens_on_one_Si": 11, "O_O_bonds": 0}, "structure_from_the_learned_potentials": {"cell_angstrom": [10.5, 10.5, 29.0], "elements": "O Si O Si O O Si Si O Si O Si O O O O Si O O O O Si Si O O O Si O O O O O Si O O O O Si O O O O Si O O Si Si Si O O O Si O O Si O O O O O O Si Si O O O O O Si Si Si Si O O O O O Hf O Hf O Hf O O O O Hf O O O Hf O O O Hf Hf O O O O O Hf O O O Hf O O O O O Hf Hf Hf Hf Hf Hf O O Hf O O O O Hf Hf O Hf O O Hf O Hf O O O O Hf Hf Hf O O O O O O Zr O Tm O O O O Zr O Tm O Tm Tm O O O O Zr Zr O", "tags": "1100011110000011101010000110011010101000100101000000110010011111111111001212111211112212122112111112212212221221121221222122121222221111221212111111111111111111111111", "positions_angstrom": [[1.076, 2.269, 11.272], [6.284, 3.921, 10.708], [5.775, 4.204, 5.444], [0.482, 7.724, 6.087], [7.397, 4.171, 7.454], [2.787, 3.461, 9.77], [5.688, 9.297, 10.71], [5.08, 9.592, 13.608], [4.912, 4.838, 10.853], [7.151, 4.893, 6.007], [1.87, 5.605, 8.323], [2.647, 4.184, 8.333], [4.549, 8.046, 6.345], [10.038, 4.964, 7.319], [6.626, 2.864, 9.521], [7.332, 5.28, 10.282], [6.512, 6.682, 9.653], [0.224, 9.252, 5.543], [7.833, 7.54, 9.322], [6.677, 8.81, 7.458], [6.601, 3.374, 12.169], [1.114, 0.074, 5.996], [10.056, 5.0, 5.688], [2.691, 8.866, 8.248], [0.391, 0.531, 7.364], [3.062, 6.579, 11.913], [4.044, 5.33, 12.221], [0.072, 7.45, 7.663], [1.223, 1.496, 5.214], [1.215, 8.177, 13.142], [5.6, 5.407, 20.157], [8.544, 4.627, 5.183], [2.951, 9.71, 9.622], [0.797, 4.043, 5.207], [3.177, 4.155, 12.938], [3.434, 2.932, 5.498], [7.004, 9.937, 10.014], [5.918, 7.465, 6.976], [4.088, 4.281, 7.598], [10.306, 6.548, 5.205], [0.629, 6.39, 15.214], [8.363, 1.619, 7.549], [0.286, 5.98, 8.343], [10.075, 5.962, 9.826], [2.669, 10.062, 6.049], [9.132, 4.966, 10.686], [9.507, 0.617, 8.171], [7.537, 9.067, 8.804], [5.611, 6.534, 8.268], [2.092, 7.518, 6.035], [8.942, 9.605, 8.276], [4.738, 3.371, 6.401], [9.436, 3.509, 10.083], [9.823, 1.04, 9.699], [7.131, 2.637, 7.938], [1.788, 3.089, 7.461], [9.124, 4.929, 12.283], [5.706, 2.26, 7.172], [6.842, 6.506, 6.039], [5.19, 5.676, 13.353], [4.56, 9.751, 9.694], [10.011, 2.148, 10.851], [4.762, 5.493, 14.948], [5.737, 7.631, 10.742], [3.769, 1.863, 11.686], [2.453, 8.92, 10.948], [5.661, 9.943, 12.142], [2.446, 0.745, 9.637], [2.582, 2.066, 10.633], [2.599, 8.1, 12.348], [1.808, 2.898, 5.823], [3.081, 8.616, 6.683], [4.859, 3.88, 15.331], [1.996, 9.012, 23.813], [3.223, 6.007, 15.064], [5.496, 9.01, 23.809], [1.947, 8.357, 16.378], [0.324, 6.631, 19.656], [0.158, 0.368, 17.93], [3.747, 2.612, 23.375], [3.239, 2.415, 17.795], [3.569, 1.35, 19.614], [5.573, 1.521, 16.757], [5.183, 7.697, 19.103], [3.749, 4.082, 21.984], [7.249, 4.081, 21.993], [5.744, 9.588, 18.659], [2.005, 6.569, 23.757], [2.29, 7.375, 18.764], [0.246, 4.085, 21.996], [7.246, 2.608, 23.38], [6.834, 9.31, 16.946], [1.818, 4.132, 16.21], [8.996, 6.568, 23.764], [1.804, 3.823, 18.254], [10.47, 1.583, 19.698], [1.797, 2.571, 19.83], [5.455, 0.3, 20.235], [0.827, 0.066, 15.154], [2.0, 3.761, 23.805], [7.25, 1.356, 21.793], [3.816, 6.284, 19.628], [3.755, 6.61, 21.799], [0.239, 1.359, 21.798], [10.391, 2.935, 14.437], [5.499, 5.199, 22.281], [0.244, 9.33, 21.999], [7.249, 6.608, 21.802], [7.578, 8.559, 19.316], [3.745, 9.33, 21.992], [8.994, 3.759, 23.813], [6.691, 0.512, 15.557], [7.077, 2.072, 19.752], [3.748, 7.861, 23.386], [2.03, 6.347, 16.665], [0.246, 7.864, 23.392], [8.996, 5.2, 22.289], [1.952, 0.058, 20.156], [5.498, 1.316, 23.745], [7.247, 7.86, 23.389], [3.745, 1.355, 21.793], [0.436, 5.53, 17.957], [7.249, 9.328, 21.995], [5.498, 6.566, 23.758], [7.181, 6.654, 19.605], [0.245, 2.612, 23.383], [7.355, 0.595, 18.526], [5.498, 10.444, 22.276], [0.249, 6.611, 21.807], [8.994, 9.012, 23.817], [1.995, 10.448, 22.282], [5.494, 3.758, 23.806], [8.881, 9.687, 18.125], [7.853, 6.27, 17.713], [6.354, 9.059, 14.482], [9.006, 5.747, 20.077], [1.995, 1.32, 23.75], [8.995, 10.448, 22.283], [5.056, 3.283, 17.375], [2.0, 5.201, 22.283], [10.34, 8.359, 18.87], [8.993, 1.317, 23.756], [1.97, 5.294, 20.151], [3.555, 5.114, 17.959], [7.069, 3.525, 18.029], [3.785, 8.666, 13.347], [8.772, 4.437, 17.446], [8.644, 0.81, 16.137], [4.9, 2.494, 13.379], [8.921, 2.817, 19.886], [9.132, 1.989, 12.179], [9.312, 8.566, 16.17], [4.829, 0.529, 14.322], [10.437, 1.56, 16.004], [10.458, 2.914, 17.739], [1.4, 4.576, 14.27], [9.236, 0.056, 20.142], [1.813, 9.414, 18.314], [7.354, 7.553, 15.913], [8.485, 4.363, 15.562], [3.844, 10.239, 18.301], [7.047, 2.043, 14.28], [5.145, 2.727, 19.445], [8.488, 3.274, 13.586], [0.52, 8.569, 15.023], [5.704, 6.323, 15.903]]}, "structure_after_r2SCAN": {"cell_angstrom": [10.5, 10.5, 29.0], "elements": "O Si O Si O O Si Si O Si O Si O O O O Si O O O O Si Si O O O Si O O O O O Si O O O O Si O O O O Si O O Si Si Si O O O Si O O Si O O O O O O Si Si O O O O O Si Si Si Si O O O O O Hf O Hf O Hf O O O O Hf O O O Hf O O O Hf Hf O O O O O Hf O O O Hf O O O O O Hf Hf Hf Hf Hf Hf O O Hf O O O O Hf Hf O Hf O O Hf O Hf O O O O Hf Hf Hf O O O O O O Zr O Tm O O O O Zr O Tm O Tm Tm O O O O Zr Zr O", "tags": "1100011110000011101010000110011010101000100101000000110010011111111111001212111211112212122112111112212212221221121221222122121222221111221212111111111111111111111111", "positions_angstrom": [[1.003, 2.296, 11.264], [6.25, 3.945, 10.648], [5.775, 4.204, 5.444], [0.482, 7.724, 6.087], [7.397, 4.171, 7.454], [2.741, 3.477, 9.773], [5.624, 9.349, 10.633], [4.889, 9.504, 13.478], [4.891, 4.875, 10.683], [7.151, 4.893, 6.007], [1.87, 5.605, 8.323], [2.647, 4.184, 8.333], [4.549, 8.046, 6.345], [10.038, 4.964, 7.319], [6.634, 2.858, 9.51], [7.322, 5.292, 10.273], [6.48, 6.698, 9.662], [0.224, 9.252, 5.543], [7.815, 7.544, 9.341], [6.677, 8.81, 7.458], [6.493, 3.427, 12.125], [1.114, 0.074, 5.996], [10.056, 5.0, 5.688], [2.691, 8.866, 8.248], [0.391, 0.531, 7.364], [2.972, 6.54, 11.634], [3.941, 5.305, 12.025], [0.072, 7.45, 7.663], [1.223, 1.496, 5.214], [1.05, 8.003, 12.862], [5.369, 5.264, 19.853], [8.544, 4.627, 5.183], [2.925, 9.778, 9.565], [0.797, 4.043, 5.207], [3.078, 4.115, 12.7], [3.434, 2.932, 5.498], [6.986, 9.954, 9.996], [5.918, 7.465, 6.976], [4.088, 4.281, 7.598], [10.306, 6.548, 5.205], [0.405, 6.258, 14.941], [8.363, 1.619, 7.549], [0.286, 5.98, 8.343], [10.072, 5.955, 9.822], [2.669, 10.062, 6.049], [9.115, 4.956, 10.662], [9.507, 0.617, 8.171], [7.537, 9.067, 8.804], [5.611, 6.534, 8.268], [2.092, 7.518, 6.035], [8.942, 9.605, 8.276], [4.738, 3.371, 6.401], [9.403, 3.506, 10.032], [9.829, 1.023, 9.685], [7.131, 2.637, 7.938], [1.788, 3.089, 7.461], [9.124, 4.88, 12.257], [5.706, 2.26, 7.172], [6.842, 6.506, 6.039], [5.041, 5.695, 13.182], [4.536, 9.848, 9.593], [9.943, 2.144, 10.822], [4.562, 5.436, 14.748], [5.684, 7.681, 10.698], [3.679, 1.77, 11.601], [2.404, 8.984, 10.864], [5.476, 9.997, 12.053], [2.352, 0.788, 9.542], [2.492, 2.065, 10.587], [2.479, 8.018, 12.158], [1.808, 2.898, 5.823], [3.081, 8.616, 6.683], [4.685, 3.819, 15.094], [1.766, 8.876, 23.508], [3.019, 5.925, 14.817], [5.266, 8.874, 23.504], [1.739, 8.218, 16.076], [0.101, 6.492, 19.366], [-0.04, 0.213, 17.655], [3.517, 2.477, 23.07], [3.034, 2.287, 17.518], [3.361, 1.2, 19.314], [5.396, 1.487, 16.503], [4.961, 7.554, 18.825], [3.519, 3.946, 21.679], [7.018, 3.945, 21.688], [5.526, 9.427, 18.374], [1.775, 6.433, 23.453], [2.06, 7.224, 18.463], [0.016, 3.949, 21.692], [7.015, 2.472, 23.075], [6.667, 9.132, 16.7], [1.623, 4.046, 15.934], [8.765, 6.432, 23.46], [1.611, 3.682, 17.984], [10.284, 1.441, 19.398], [1.601, 2.43, 19.563], [5.239, 0.14, 19.934], [0.654, -0.085, 14.868], [1.77, 3.625, 23.5], [7.02, 1.22, 21.489], [3.596, 6.15, 19.346], [3.524, 6.474, 21.494], [0.008, 1.223, 21.494], [10.22, 2.811, 14.266], [5.269, 5.063, 21.976], [0.014, 9.195, 21.694], [7.019, 6.473, 21.498], [7.359, 8.424, 19.069], [3.514, 9.194, 21.688], [8.764, 3.624, 23.508], [6.525, 0.387, 15.404], [6.871, 1.926, 19.452], [3.517, 7.725, 23.081], [1.794, 6.207, 16.394], [0.016, 7.728, 23.088], [8.766, 5.064, 21.984], [1.729, -0.087, 19.851], [5.267, 1.18, 23.44], [7.016, 7.725, 23.084], [3.515, 1.219, 21.488], [0.185, 5.37, 17.688], [7.018, 9.192, 21.69], [5.267, 6.43, 23.454], [6.948, 6.522, 19.31], [0.014, 2.476, 23.078], [7.122, 0.466, 18.196], [5.267, 10.308, 21.971], [0.018, 6.475, 21.502], [8.764, 8.876, 23.512], [1.764, 10.312, 21.977], [5.263, 3.622, 23.501], [8.668, 9.534, 17.868], [7.687, 6.148, 17.446], [6.187, 8.935, 14.274], [8.78, 5.588, 19.773], [1.764, 1.184, 23.445], [8.764, 10.312, 21.978], [4.846, 3.218, 17.155], [1.769, 5.065, 21.978], [10.13, 8.219, 18.589], [8.762, 1.181, 23.451], [1.744, 5.154, 19.852], [3.361, 4.973, 17.688], [6.83, 3.451, 17.839], [3.625, 8.547, 13.209], [8.594, 4.285, 17.32], [8.484, 0.675, 15.891], [4.782, 2.378, 13.297], [8.722, 2.693, 19.52], [8.987, 1.928, 12.07], [9.128, 8.432, 15.875], [4.601, 0.397, 14.248], [10.285, 1.394, 15.758], [10.304, 2.752, 17.478], [1.19, 4.465, 13.969], [8.992, -0.053, 19.836], [1.608, 9.269, 17.995], [7.196, 7.385, 15.621], [8.279, 4.181, 15.417], [3.642, 10.097, 17.993], [6.866, 1.871, 14.069], [4.924, 2.573, 19.196], [8.299, 3.175, 13.5], [0.32, 8.428, 14.724], [5.48, 6.223, 15.765]]}, "notes_on_the_results": {"known_limit": "Where our DFT code holds a lanthanide's 4f shell in the core, it uses pslibrary's PAW files with an added f projector. That projector was set by agreement with VASP, so a repeat in VASP isn't wholly independent. "}, "run_times": ["melt and quench of 2 cells with the learned potential PET-MAD, 64 runs (166 atoms): 2,627 to 6,850 s each on 4 vCPUs (AMD EPYC, Intel Xeon).", "r²SCAN relaxation in our DFT code, 128 runs (166 atoms): 137 to 1,995 s each on 16 vCPUs (AMD EPYC, Intel Xeon).", "HSE06 single point in our DFT code, 4 runs (166 atoms): 693 to 1,357 s each on 16 vCPUs (AMD EPYC, Intel Xeon)."]}